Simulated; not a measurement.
{"formula": "In8As7P", "space_group": "F-43m", "property": "dielectric response", "method": {"name": "r²SCAN perturbation theory for the field, and r²SCAN+rVV10 finite displacements for the vibrations, at 0 K", "program": "dft", "known_error": "In our tests against measurements, in r²SCAN, electronic permittivities were typically 5% off (81 crystals)."}, "caution": "Some of these results are doubtful; see the notes after them.", "structure": {"cell": {"a": 12.114}, "sites": [["In", "16e", 0.1251, 0.1251, 0.1251], ["In", "16e", 0.6228, 0.6228, 0.6228], ["As", "4a", 0, 0, 0], ["As", "24g", 0.5004, 0.25, 0.25], ["P", "4b", 0.5, 0.5, 0.5]], "relaxed_in": "r²SCAN+rVV10", "starting_structure": "an ordered model of a disordered alloy, made by putting other elements into a structure from the Materials Project or the Crystallography Open Database and relaxing it with the learned potential PET-OMat"}, "values": {"static_permittivity": null, "electronic_permittivity": null, "ionic_permittivity": null, "refractive_index": null, "principal_refractive_indices": null, "birefringence": null, "reflectance_below_the_gap": null, "electronic_polarisability_Å3_per_formula_unit": null, "static_permittivity_tensor": null, "electronic_permittivity_tensor": null, "born_charges_e": null, "infrared_active_frequencies_cm-1": null, "permittivity_that_each_adds": null, "other_optical_frequencies_cm-1": null, "highest_polar_longitudinal_frequency_cm-1": null}, "ground_state": {"method": "r²SCAN+rVV10", "program": "dft", "energy_above_hull_meV_per_atom": 2, "magnetic_order": "none"}, "notes_on_the_results": {"notes": ["The numbers that follow are only as calculated, and are too unsure to count as results. In r²SCAN+rVV10 the least direct gap is only 0.23 eV, which is too small for us to rely on the response to a field.", "Electronic permittivity ε∞, with the ions held: 12.81. Well below the gap and above the vibrations, the mean gives a refractive index of 3.579. The least direct gap is only 0.23 eV in r²SCAN, whose gaps are usually too narrow, so the electronic permittivity and the figures that follow from it may be too large. In our tests r²SCAN's ε∞ was 7% above measurement in GaAs, but 29% in Cu₂O, whose band edge has d states.", "Born charges in e, as means over directions: In1 +2.56, In2 +2.61, As1 −2.58, As2 −2.54, P −2.86.", "Static permittivity, with the ions free and the cell held: 15.7. Of the 2.86 that the ions add to the mean permittivity, 1.73 comes from the vibration at 216 cm⁻¹ (kinetic energy 64% As and 36% In), 0.61 from that at 211 cm⁻¹ (79% As and 21% In) and 0.38 from that at 299 cm⁻¹ (89% P and 11% In). The polar vibrations' mean frequency, weighted by what each adds and taken over inverse squares, is 222 cm⁻¹.", "Optical vibrations at Γ, without the longitudinal shift, run from 43 to 299 cm⁻¹, and number 45. The lowest optical vibration's kinetic energy is 64% In and 36% As, and the highest one's 89% P and 11% In. With the field that a long polar wave brings, the highest frequency in any direction is 305 cm⁻¹.", "The remaining notes are on the crystal's structure and ground state.", "In r²SCAN+rVV10, a gap as narrow as this crystal's is often half the real one, or less."]}, "run_times": {"this_property": ["r²SCAN+rVV10 finite-difference Γ-point phonons with their ground state (16 atoms, 5×5×5 k-mesh): 2.5 min on 16 vCPUs (AMD EPYC).", "r²SCAN DFPT permittivity and Born charges with their ground state (16 atoms, 5×5×5 k-mesh, 5×5×5 k-mesh for the density and further k-points of its own for the field's response): 91 s on 16 vCPUs (AMD EPYC).", "Together these used 65 vCPU-minutes."]}}